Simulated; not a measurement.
{"material": "amorphous Hf₀.₈P₀.₂O₂.₁ on Ge", "family": "amorphous insulators on silicon, germanium and other cubic channels", "design": {"channel": "Ge", "host": "Hf", "guest": "P", "share": 0.2, "nitrogen": 0}, "what": "one cell of amorphous Hf₀.₈P₀.₂O₂.₁", "formula": "Hf24O63P6", "method": "Quenched from the melt with the learned potential PET-MAD, which also gave the vibrations, and relaxed with its cell in r²SCAN (our DFT code). The gap with vibrations is from one snapshot, so its difference from the gap at rest is noisy. A gap is at Γ. It passes over one filled level for every 20 anions, and up to as many empty ones that are spread over fewer than ten atoms. The optical permittivity is from r²SCAN in VASP.", "check_against_measurements": {"summary": "This method failed its check, against internal photoemission from one group on 12 channels and photoemission from seven groups on silicon. Between channels, a change in the insulator's conduction edge over the channel's valence edge was 0.68 eV off (root mean square), where 0.5 was allowed and predicting no change gives 0.70. A change of insulator was 0.69 eV off for electrons, against 0.64, and 0.87 for holes, against 0.92. Without silica, both were about twice as far off as predicting no change. Against internal photoemission, the conduction edges of insulators other than silica lay 0.5 eV too low on silicon, on average, and 0.5 eV too high on germanium. Barriers for holes were 0.7 eV too high on average, and Al₂O₃'s and HfO₂'s on silicon 0.9 to 2.3 eV too high. Nine of the alloy channels weren't compared, SiGe among them. The channel's gap, which the barrier for electrons subtracts, is unchecked, as are the density, the permittivity and the bonds.", "properties": {}}, "caveats": ["By our own rule, a cell is partly crystallised if its cations' strongest Bragg peak is over half a perfect crystal's. Glassy ones have 0.15 to 0.4 of it, and some lie between.", "The hybrid's gaps of these glasses can miss those of real films by about 2 eV either way. Silica's is 9.9 eV against a measured 8.9 (Afanas'ev and Stesmans, 2000)."], "quench_ps": 13.8, "partly_crystallised": false, "density_g_cm3": 7.342, "optical_permittivity_zz": 3.533, "gap_ev": {"r2scan": 4.831, "hse06": 5.966, "dielectric_dependent_pbe0": 7.058, "dielectric_dependent_pbe0_with_vibrations": 6.87}, "cations": {"Hf": {"anions_around": 6.708, "median_bond_angstrom": 2.119}, "P": {"anions_around": 4.0, "median_bond_angstrom": 1.534}}, "largest_force_left_ev_angstrom": 0.038, "structure_from_learned_potential": {"lattice_angstrom": [[10.754, 0.0, 0.0], [0.0, 10.754, 0.0], [0.0, 0.0, 10.754]], "sites_fractional": [["O", 0.6376, 0.0202, 0.7358], ["Hf", 0.5121, 0.3824, 0.9026], ["O", 0.467, 0.5323, 0.7952], ["Hf", 0.3799, 0.9539, 0.2276], ["O", 0.5485, 0.6314, 0.3867], ["O", 0.1177, 0.6589, 0.7103], ["O", 0.4923, 0.1878, 0.9473], ["Hf", 0.6288, 0.5097, 0.2474], ["Hf", 0.4877, 0.9177, 0.7128], ["Hf", 0.4242, 0.5291, 0.4899], ["O", 0.8605, 0.8901, 0.8065], ["O", 0.8387, 0.2979, 0.0049], ["O", 0.8501, 0.1182, 0.5961], ["Hf", 0.1381, 0.0994, 0.4235], ["O", 0.4843, 0.1426, 0.2248], ["O", 0.8759, 0.7727, 0.3732], ["O", 0.9654, 0.1023, 0.9923], ["P", 0.9776, 0.8134, 0.4653], ["O", 0.9769, 0.5127, 0.8922], ["Hf", 0.7776, 0.1688, 0.4155], ["O", 0.3322, 0.2809, 0.821], ["O", 0.4396, 0.3537, 0.5584], ["O", 0.9289, 0.8143, 0.5998], ["O", 0.6436, 0.6151, 0.9456], ["O", 0.9199, 0.5439, 0.554], ["P", 0.0893, 0.4297, 0.8667], ["O", 0.7612, 0.9736, 0.4411], ["O", 0.6452, 0.8046, 0.6088], ["P", 0.9413, 0.2292, 0.9358], ["O", 0.8925, 0.7172, 0.9882], ["Hf", 0.2575, 0.8776, 0.9644], ["Hf", 0.7558, 0.9108, 0.2638], ["Hf", 0.203, 0.7061, 0.2849], ["O", 0.2062, 0.5004, 0.8869], ["O", 0.9794, 0.1906, 0.4109], ["O", 0.0786, 0.8508, 0.9174], ["O", 0.4423, 0.8981, 0.0539], ["Hf", 0.5236, 0.8099, 0.4487], ["O", 0.3895, 0.4544, 0.0256], ["Hf", 0.9017, 0.9222, 0.9922], ["O", 0.4962, 0.6323, 0.1338], ["O", 0.6801, 0.5283, 0.5843], ["Hf", 0.31, 0.6367, 0.7708], ["O", 0.3949, 0.0786, 0.7533], ["O", 0.0847, 0.3812, 0.7317], ["P", 0.795, 0.4893, 0.5097], ["O", 0.9227, 0.8761, 0.1703], ["O", 0.6739, 0.3076, 0.289], ["O", 0.0703, 0.3098, 0.9527], ["Hf", 0.6231, 0.6394, 0.7418], ["O", 0.3193, 0.8284, 0.7924], ["O", 0.7164, 0.9289, 0.0461], ["O", 0.3043, 0.1933, 0.4643], ["O", 0.6088, 0.3795, 0.0697], ["Hf", 0.2661, 0.2976, 0.6212], ["O", 0.2582, 0.5746, 0.4194], ["Hf", 0.9753, 0.2541, 0.6121], ["O", 0.229, 0.841, 0.1479], ["O", 0.3527, 0.8124, 0.3509], ["O", 0.3378, 0.6792, 0.9702], ["O", 0.441, 0.6805, 0.6152], ["Hf", 0.1152, 0.5487, 0.549], ["O", 0.7748, 0.5231, 0.373], ["O", 0.0481, 0.6238, 0.2337], ["O", 0.0876, 0.7208, 0.4557], ["O", 0.2745, 0.5775, 0.1733], ["Hf", 0.7743, 0.9536, 0.6435], ["O", 0.281, 0.0745, 0.9523], ["O", 0.9174, 0.2239, 0.7978], ["Hf", 0.89, 0.6772, 0.1741], ["O", 0.5635, 0.9096, 0.2932], ["Hf", 0.5944, 0.7835, 0.0289], ["Hf", 0.636, 0.2059, 0.1401], ["O", 0.6767, 0.404, 0.8262], ["O", 0.1176, 0.3656, 0.5128], ["Hf", 0.9601, 0.7253, 0.7996], ["O", 0.2777, 0.4962, 0.6383], ["O", 0.7948, 0.5196, 0.132], ["O", 0.4376, 0.9397, 0.5412], ["O", 0.7654, 0.0987, 0.2306], ["O", 0.7037, 0.7339, 0.1948], ["P", 0.373, 0.5837, 0.0753], ["O", 0.5644, 0.7941, 0.8399], ["O", 0.2353, 0.0565, 0.2762], ["O", 0.1309, 0.1498, 0.6185], ["Hf", 0.7859, 0.4958, 0.9442], ["P", 0.3726, 0.1497, 0.8728], ["Hf", 0.4746, 0.2454, 0.3958], ["O", 0.0391, 0.9371, 0.4325], ["O", 0.608, 0.168, 0.4831], ["O", 0.8078, 0.6248, 0.776], ["O", 0.4723, 0.4227, 0.3279], ["O", 0.816, 0.3457, 0.5218]]}, "structure_after_r2scan": {"lattice_angstrom": [[10.724, -0.196, 0.039], [-0.196, 10.807, 0.278], [0.039, 0.278, 10.7]], "sites_fractional": [["O", 0.6456, 0.0161, 0.7342], ["Hf", 0.505, 0.3852, 0.9074], ["O", 0.4629, 0.5363, 0.8005], ["Hf", 0.3829, 0.9595, 0.2218], ["O", 0.5508, 0.6394, 0.3883], ["O", 0.122, 0.6568, 0.709], ["O", 0.4906, 0.1889, 0.9473], ["Hf", 0.6295, 0.5292, 0.248], ["Hf", 0.4885, 0.9233, 0.7115], ["Hf", 0.428, 0.5283, 0.4923], ["O", 0.8648, 0.886, 0.8051], ["O", 0.8224, 0.2846, 0.0051], ["O", 0.8516, 0.1134, 0.5906], ["Hf", 0.1372, 0.1063, 0.418], ["O", 0.4886, 0.1439, 0.2268], ["O", 0.8781, 0.7737, 0.3786], ["O", 0.9577, 0.0987, 0.9926], ["P", 0.9819, 0.8132, 0.4676], ["O", 0.9735, 0.5131, 0.8911], ["Hf", 0.778, 0.1665, 0.4111], ["O", 0.3274, 0.2767, 0.8193], ["O", 0.4418, 0.35, 0.5598], ["O", 0.9337, 0.8084, 0.6035], ["O", 0.647, 0.622, 0.9526], ["O", 0.921, 0.5432, 0.5561], ["P", 0.0812, 0.4295, 0.8642], ["O", 0.756, 0.9686, 0.4388], ["O", 0.6463, 0.8018, 0.6105], ["P", 0.9273, 0.2245, 0.9348], ["O", 0.8996, 0.7103, 0.9927], ["Hf", 0.2617, 0.8726, 0.9595], ["Hf", 0.7601, 0.9099, 0.2613], ["Hf", 0.2058, 0.7054, 0.2859], ["O", 0.2038, 0.4918, 0.8864], ["O", 0.9797, 0.1962, 0.4038], ["O", 0.0824, 0.8489, 0.9117], ["O", 0.4444, 0.8998, 0.0466], ["Hf", 0.525, 0.8144, 0.4494], ["O", 0.3862, 0.4535, 0.0341], ["Hf", 0.9092, 0.9151, 0.9871], ["O", 0.4882, 0.636, 0.1345], ["O", 0.6809, 0.5269, 0.5866], ["Hf", 0.3097, 0.6371, 0.7672], ["O", 0.4012, 0.0813, 0.7552], ["O", 0.073, 0.3874, 0.7288], ["P", 0.7947, 0.4891, 0.5121], ["O", 0.9259, 0.8713, 0.1688], ["O", 0.6787, 0.3046, 0.2901], ["O", 0.0549, 0.308, 0.9526], ["Hf", 0.6251, 0.6389, 0.7434], ["O", 0.3196, 0.8283, 0.7861], ["O", 0.7248, 0.9213, 0.042], ["O", 0.3027, 0.1994, 0.4603], ["O", 0.6109, 0.3872, 0.0657], ["Hf", 0.2654, 0.2949, 0.619], ["O", 0.2628, 0.5767, 0.4221], ["Hf", 0.9727, 0.254, 0.6097], ["O", 0.2296, 0.8419, 0.1457], ["O", 0.3548, 0.8163, 0.3505], ["O", 0.331, 0.6759, 0.9685], ["O", 0.439, 0.6802, 0.6101], ["Hf", 0.1166, 0.5467, 0.5516], ["O", 0.7753, 0.529, 0.3741], ["O", 0.0454, 0.621, 0.2522], ["O", 0.0941, 0.7274, 0.4586], ["O", 0.2654, 0.5744, 0.1757], ["Hf", 0.7778, 0.9462, 0.6435], ["O", 0.2794, 0.0687, 0.9526], ["O", 0.9033, 0.2231, 0.7965], ["Hf", 0.8922, 0.6739, 0.1825], ["O", 0.5679, 0.9066, 0.2814], ["Hf", 0.5932, 0.7864, 0.0252], ["Hf", 0.6464, 0.2154, 0.1408], ["O", 0.6678, 0.4225, 0.8266], ["O", 0.1178, 0.3675, 0.5115], ["Hf", 0.9669, 0.7242, 0.7987], ["O", 0.2796, 0.4909, 0.6407], ["O", 0.7977, 0.5159, 0.1387], ["O", 0.4449, 0.9446, 0.5369], ["O", 0.7688, 0.0979, 0.2264], ["O", 0.704, 0.7244, 0.1987], ["P", 0.3659, 0.5811, 0.0777], ["O", 0.559, 0.7907, 0.8372], ["O", 0.2388, 0.0536, 0.278], ["O", 0.1259, 0.1501, 0.6179], ["Hf", 0.7807, 0.501, 0.9518], ["P", 0.3731, 0.1486, 0.8723], ["Hf", 0.4806, 0.2461, 0.3958], ["O", 0.0371, 0.9428, 0.435], ["O", 0.6092, 0.1648, 0.4856], ["O", 0.8082, 0.6308, 0.7782], ["O", 0.4814, 0.4279, 0.3311], ["O", 0.8137, 0.3459, 0.522]]}, "run_times": ["r²SCAN and HSE06 on the channel's crystal in our DFT code (8 atoms): 44 s on 16 vCPUs (Intel Xeon).", "melt, quench and vibrations of the glass with PET-MAD, 6 runs (93 atoms): 1,009 to 1,897 s each on 4 vCPUs (AMD EPYC, Intel Xeon).", "r²SCAN relaxation of the glass in our DFT code, 6 runs (93 atoms): 113 to 845 s each on 16 vCPUs (AMD EPYC).", "levels of the glass in our DFT code, once with HSE06 and twice with dielectric-dependent PBE0, 6 runs (93 atoms): 370 to 1,429 s each on 16 vCPUs (AMD EPYC, Intel Xeon).", "melt and quench of the insulator on the channel with PET-MAD, 10 runs (228 atoms): 677 to 1,354 s each on 16 vCPUs (AMD EPYC, Intel Xeon).", "r²SCAN relaxation of the stack in our DFT code, 10 runs (228 atoms): 340 to 886 s each on 16 vCPUs (AMD EPYC, Intel Xeon)."]}